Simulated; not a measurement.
{"formula": "NbW3Be8", "space_group": "P3m1", "property": "relaxed structure and formation energy", "method": {"name": "r²SCAN", "program": "dft", "known_error": "On alloys and other crystals with few anions or none in our tests, it missed measured formation enthalpies by 0.05 eV per atom and volumes by 1.5% on average. Its competing phases and elements may have used any of our builds. Put on one zero, their energies agreed within 0.13 meV per atom in nine of ten, but about one magnetic run in fifty ended in another state."}, "notes": ["A learned potential took the relaxation's first steps, and DFT finished it. No distortion of lower symmetry was looked for, except any that an order of spins or orbitals brings, so the crystal may be unstable against one.", "The values with spin–orbit coupling rest on a further run, with no atom moved. All the others leave it out.", "The hull is built from a list of measured and predicted phases of these elements, in the same method. Most of those were relaxed by a learned potential and then loosely by DFT, which in a few left the potential's cell as it was.", "In our tests the cohesive energies of 22 transition metals missed by 0.4 eV per atom on average, and a compound carries its elements' errors in proportion.", "The states at the Fermi level are averaged over about 0.1 eV.", "A label such as W1 counts that element's sites, in the structure's order.", "The formation energy is relative to bcc Nb, bcc W and hcp Be.", "Our list of phases has no other structure of this formula, so none was compared."], "structure": {"cell": {"a": 4.487, "c": 7.356}, "sites": [["Nb", "1a", 0, 0, 0], ["W", "1a", 0, 0, 0.375], ["W", "1b", "1/3", "2/3", 0.4986], ["W", "1b", "1/3", "2/3", 0.866], ["Be", "1c", "2/3", "1/3", 0.4344], ["Be", "1c", "2/3", "1/3", 0.9329], ["Be", "3d", 0.4959, 0.5041, 0.1877], ["Be", "3d", 0.8366, 0.1634, 0.683]], "relaxed_in": "r²SCAN", "before_relaxation": {"source": "a calculated one, made by putting other elements into a structure from the Materials Project or the Crystallography Open Database and relaxing it with the learned potential PET-OMat", "space_group": "P3m1", "cell": {"a": 4.5, "c": 7.37}, "sites": [["Nb", "1a", 0, 0, 0], ["W", "1a", 0, 0, 0.3751], ["W", "1b", "1/3", "2/3", 0.4984], ["W", "1b", "1/3", "2/3", 0.8669], ["Be", "1c", "2/3", "1/3", 0.4352], ["Be", "1c", "2/3", "1/3", 0.9339], ["Be", "3d", 0.4958, 0.5042, 0.1878], ["Be", "3d", 0.8371, 0.1629, 0.6836]]}}, "values": {"formation_energy_eV_per_atom": -0.291, "energy_above_hull_meV_per_atom": 6, "cohesive_energy_eV_per_atom": 5.35, "band_gap_eV": 0.0, "states_at_fermi_level_per_eV_per_atom": 0.27, "unenhanced_sommerfeld_coefficient_mJ_per_K2_per_mol_of_atoms": 0.63, "density_g_per_cm3": 9.28, "volume_Å3_per_atom": 10.69, "magnetic_order": "none", "formation_energy_with_spin_orbit_eV_per_atom": -0.287, "band_gap_with_spin_orbit_eV": 0.0, "states_at_fermi_level_with_spin_orbit_per_eV_per_atom": 0.26, "dimensions_of_bonding": 3, "is_polar": true, "nearest_neighbours_Å": {"Be–Be": 2.19, "W–Be": 2.6, "Nb–Be": 2.63}, "neighbours": {"Nb": "12 Be (6 at 2.63, 3 at 2.64 and 3 at 2.65 Å) and 4 W (1 at 2.76 and 3 at 2.77 Å)", "W1": "12 Be (3 at 2.60 and 9 at 2.63 Å), 3 W at 2.75 Å and 1 Nb at 2.76 Å", "W2": "12 Be (3 at 2.61, 6 at 2.62 and 3 at 2.63 Å) and 4 W (1 at 2.70 and 3 at 2.75 Å)", "W3": "12 Be (6 at 2.62, 3 at 2.64 and 3 at 2.68 Å), 1 W at 2.70 Å and 3 Nb at 2.77 Å", "Be1": "6 Be (3 at 2.25 and 3 at 2.26 Å) and 6 W at 2.63 Å [icosahedron]", "Be2": "6 Be (3 at 2.26 and 3 at 2.30 Å), 3 W at 2.64 Å and 3 Nb at 2.64 Å [icosahedron]", "Be3": "6 Be (2 at 2.19, 1 at 2.25 and 3 at 2.30 Å), 4 W (1 at 2.61, 2 at 2.63 and 1 at 2.68 Å) and 2 Nb at 2.63 Å [icosahedron]", "Be4": "6 Be (2 at 2.20, 2 at 2.26 and 2 at 2.29 Å), 5 W (1 at 2.60 and 4 at 2.62 Å) and 1 Nb at 2.65 Å [icosahedron]"}, "lowest_mixture_of_other_formulas": [{"formula": "WBe2", "space_group": "P6_3/mmc", "share_of_atoms": 0.708, "formation_energy_eV_per_atom": -0.317, "structure_is_from": "the Materials Project"}, {"formula": "NbBe3", "space_group": "R-3m", "share_of_atoms": 0.222, "formation_energy_eV_per_atom": -0.26, "structure_is_from": "the Materials Project"}, {"formula": "Nb2WBe2", "space_group": "P4/mbm", "share_of_atoms": 0.069, "formation_energy_eV_per_atom": -0.211, "structure_is_from": "OQMD"}], "energy_above_that_mixture_meV_per_atom": 6}, "notes_on_the_results": {"notes": ["The relaxed crystal is itself among the listed phases, one built by analogy with a form of NbOs₃Be₈.", "No lower state came from starting with parallel spins."]}, "run_times": {"relaxation_and_ground_state": ["The learned potential PET-MAD, first guess at the structure, which DFT may not use (12 atoms): 13 s on 4 vCPUs (AMD EPYC).", "r²SCAN single point, 5 runs (12 atoms): from 10 s (75 k-points, spin-polarised) to 24 s (847 k-points) on 4 vCPUs (Intel Xeon), summing to 86 s.", "r²SCAN relaxation (12 atoms, 375 k-points, 5 steps): 9 s on 16 vCPUs (Intel Xeon).", "r²SCAN single point with band energies (12 atoms, 450 k-points, bands at 202 k-points): 12 s on 16 vCPUs (Intel Xeon).", "r²SCAN single point with density of states (12 atoms, 196 k-points, 1,568-point k-mesh for the density of states): 8 s on 16 vCPUs (Intel Xeon).", "r²SCAN+SOC single point with density of states (12 atoms, 196 k-points, 1,568-point k-mesh for the density of states): 24 s on 16 vCPUs (Intel Xeon).", "Together these used 21 vCPU-minutes."]}}